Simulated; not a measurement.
{"material": "amorphous SiO₂/largely crystalline HfO₂ with an oxide layer of 75% U and 25% B", "family": "dipole layers between amorphous silica and largely crystalline hafnia", "design": {"dopant": "U", "codopant": "B", "share": 25}, "added_cations_1e14_per_cm2": {"B": 1.81, "U": 5.44}, "method": "Learned potentials made this structure. NEP89 quenched the two films, and PET-MAD relaxed them, and then, with every mass set to 25 u, melted the middle of the stack at 5000 K, held it at 3200 K for 4.5 ps, cooled it to 1400 K in 9 ps and then to 100 K, and relaxed it. r²SCAN at 500 eV (PAW, Γ point, dipole correction) then relaxed it for up to 12 steps, towards 0.12 eV/Å. Atoms tagged 0 stayed where the potentials put them, and those tagged 2 moved as one body. The undoped stacks' and crystalline oxides' values were calculated beforehand in the DFT code, with the same PAW files. A threshold shift is the vacuum step of a blank, which is the same stack with a layer of HfO₂, less this stack's.", "check_against_measurements": "This method missed its check: for six elements, differences between mean shifts were 0.32 V off, where 0.25 was allowed and predicting no change gives 0.44. That supports a large change's direction, and not its size. The other quantities are unchecked. No measured shift was compared for B. No measured shift was compared for U.", "limits": "There is no silicon channel, gate metal or fixed charge, and the layer was put at the interface by hand. The potentials have no explicit long-range electrostatics. PET-MAD's energies favour large dipoles more than r²SCAN's do, so it probably exaggerates differences between layers. The slab's free faces can set its gap. The melt's height is fixed by an assumed volume for each oxide, which the added thickness mostly repeats.", "note": "This is one small glass. Its step scatters from glass to glass by 0.6 to 1.2 V, depending on the layer, so only the mean of many is a prediction. A state's shares are as the DFT code divides it among the atoms, and another division would give other shares.", "zero_of_the_shifts": "The blank only adds HfO₂ to HfO₂, which should shift nothing, yet its vacuum step lies 0.26 ± 0.05 V from that of the stack with no layer, for an unknown cause. So the zero of these shifts is unsure by about that much, and those from the blank were mostly more negative than the measured ones.", "threshold_shift_of_all_cells_V": {"mean": -0.336, "standard_error": 0.064, "cells": 117, "mean_from_the_stack_with_no_layer": -0.076}, "r2SCAN": {"vacuum_step_hafnia_less_silica_eV": -1.702, "slab_gap_eV": 2.074, "highest_filled_state_shares": {"O": 0.79, "Si": 0.01, "Hf": 0.01, "U": 0.18, "B": 0.0}, "lowest_empty_state_shares": {"O": 0.1, "Si": 0.0, "Hf": 0.0, "U": 0.89, "B": 0.01}, "threshold_shift_V": -0.153, "largest_force_left_eV_per_angstrom": 0.357, "dopants": {"B": {"effective_coordination_number": 2.98, "oxygen_bond_angstrom": 1.367, "share_of_its_oxygens_on_Si": 0.17, "share_of_its_oxygens_on_Hf": 0.67}, "U": {"effective_coordination_number": 3.66, "oxygen_bond_angstrom": 1.964, "share_of_its_oxygens_on_Si": 0.04, "share_of_its_oxygens_on_Hf": 0.61}}, "Si_O_Si_bridges": 46, "oxygens_on_one_Si": 4, "O_O_bonds": 0}, "structure_from_the_learned_potentials": {"cell_angstrom": [10.5, 10.5, 30.0], "elements": "O O O O O O O O O O Si O O Si O Si O Si Si Si O O Si O Si Si O O O O O O O O O Si Si Si Si O O O O Si Si Si Si O O O O O O Si O Si Si Si O Si Si O O O Si O O O O O O O Hf O O Hf O O O Hf Hf O Hf O Hf Hf Hf Hf O Hf O O Hf O O O Hf Hf Hf O O O O O O O O O O O O Hf Hf O Hf Hf O O O Hf O O Hf O O O O O Hf O O O O O O Hf O O Hf O O O O Hf O O O O O U U U O O B O O O O O O O O O O U U O U O O O B", "tags": "00000010100110011001011100111000000101111111001101010010101110101011111111121122221111221121212211222221111222121122121111112121212212212211222211111111111111111111111111111", "positions_angstrom": [[5.554, 1.892, 6.189], [6.562, 4.452, 5.681], [10.26, 9.547, 7.627], [0.335, 1.472, 8.745], [4.855, 10.169, 7.554], [3.696, 0.195, 5.213], [10.174, 4.992, 10.247], [0.95, 10.071, 5.3], [1.757, 9.652, 12.481], [6.982, 8.707, 7.655], [5.445, 3.518, 6.484], [0.59, 7.595, 11.605], [4.603, 0.799, 11.474], [2.313, 3.588, 6.117], [0.058, 5.784, 7.892], [3.462, 7.172, 9.576], [8.781, 8.382, 13.101], [0.138, 5.9, 6.278], [1.889, 1.726, 8.349], [7.145, 8.289, 13.209], [4.656, 7.613, 8.459], [1.956, 6.761, 9.047], [1.563, 8.81, 11.12], [8.014, 3.678, 9.41], [2.177, 0.62, 5.673], [10.296, 10.442, 8.955], [8.054, 4.578, 11.861], [2.008, 1.609, 12.037], [9.966, 0.362, 12.162], [8.821, 9.131, 5.596], [3.919, 3.954, 6.026], [5.776, 3.847, 8.073], [0.394, 7.495, 5.928], [2.238, 0.575, 7.282], [6.264, 9.827, 5.413], [5.981, 10.46, 11.269], [7.304, 8.705, 6.041], [3.348, 1.779, 11.127], [0.901, 5.48, 9.254], [5.705, 7.993, 16.779], [8.914, 0.167, 9.737], [6.522, 5.717, 10.101], [3.056, 8.387, 10.594], [3.058, 4.697, 11.006], [7.601, 5.665, 6.124], [6.919, 4.729, 8.877], [8.871, 0.998, 11.15], [6.255, 9.358, 12.41], [7.612, 5.646, 7.746], [3.999, 5.883, 10.394], [9.173, 5.46, 5.677], [7.272, 0.966, 11.438], [2.057, 3.175, 7.665], [10.387, 9.056, 6.084], [0.846, 9.667, 9.944], [5.102, 0.3, 6.07], [7.384, 6.013, 11.44], [5.566, 8.991, 8.419], [1.969, 4.382, 9.83], [0.99, 0.548, 12.768], [9.004, 3.954, 10.666], [7.103, 7.134, 5.586], [6.661, 6.788, 12.665], [1.957, 2.213, 5.251], [9.708, 7.224, 12.37], [1.336, 4.87, 5.767], [5.881, 9.617, 9.877], [3.147, 8.69, 17.131], [3.864, 3.32, 11.286], [8.686, 6.919, 11.111], [2.907, 1.541, 9.581], [9.471, 2.505, 11.126], [6.607, 5.91, 20.625], [6.595, 3.879, 15.309], [2.434, 10.108, 19.102], [1.39, 7.291, 23.254], [6.619, 6.286, 15.48], [10.322, 4.179, 19.269], [8.389, 5.925, 24.73], [10.14, 4.626, 24.359], [4.892, 2.042, 23.258], [4.892, 5.922, 24.727], [8.499, 8.417, 19.376], [8.433, 7.132, 21.13], [8.383, 3.242, 19.48], [4.854, 8.544, 18.474], [6.638, 9.875, 24.356], [6.642, 4.629, 24.357], [1.351, 1.428, 21.068], [6.55, 0.591, 20.656], [6.638, 8.402, 22.965], [4.943, 7.088, 21.21], [1.389, 2.04, 23.259], [9.023, 6.527, 16.148], [1.388, 8.731, 24.78], [8.388, 0.673, 24.734], [3.246, 0.706, 20.583], [10.055, 0.486, 20.64], [10.138, 9.876, 24.358], [3.141, 3.152, 22.973], [10.14, 3.152, 22.971], [8.387, 8.732, 24.777], [4.893, 3.482, 24.784], [9.111, 1.086, 16.461], [8.148, 9.89, 20.728], [4.886, 10.44, 17.736], [1.22, 3.441, 14.033], [4.886, 0.673, 24.729], [10.14, 8.402, 22.967], [3.14, 8.403, 22.967], [8.135, 3.402, 17.318], [8.389, 7.29, 23.252], [10.027, 5.815, 20.587], [8.398, 4.638, 20.946], [4.889, 7.291, 23.253], [3.141, 4.626, 24.36], [3.372, 1.004, 15.584], [1.39, 5.921, 24.728], [4.885, 5.584, 17.85], [3.3, 5.98, 20.629], [8.9, 3.229, 14.608], [5.099, 3.076, 17.209], [0.078, 2.242, 15.528], [1.279, 2.185, 17.145], [8.391, 3.483, 24.784], [8.431, 1.907, 21.11], [10.137, 5.873, 22.772], [4.902, 1.93, 21.114], [8.39, 2.04, 23.259], [1.443, 6.25, 17.758], [1.389, 3.48, 24.787], [3.132, 0.624, 22.773], [9.505, 1.298, 18.809], [3.14, 5.875, 22.773], [10.135, 0.624, 22.774], [1.434, 4.133, 17.885], [4.889, 8.73, 24.78], [6.637, 0.624, 22.773], [4.907, 3.347, 19.287], [6.642, 7.567, 19.253], [1.387, 0.672, 24.732], [6.641, 5.874, 22.77], [6.642, 3.153, 22.97], [3.138, 9.878, 24.358], [6.66, 1.886, 19.094], [6.794, 8.53, 14.758], [2.072, 6.876, 14.81], [4.213, 5.001, 14.336], [2.722, 4.474, 16.313], [8.597, 5.008, 15.316], [6.891, 2.137, 16.472], [2.976, 0.454, 17.242], [0.082, 4.342, 16.157], [6.207, 0.953, 15.34], [6.407, 7.642, 15.706], [4.905, 4.663, 20.824], [4.976, 9.906, 20.274], [10.499, 9.253, 19.868], [0.759, 0.862, 14.323], [9.807, 6.967, 18.947], [8.415, 9.838, 17.926], [9.997, 6.039, 13.478], [2.329, 5.269, 12.319], [3.26, 7.512, 19.312], [2.875, 4.428, 19.307], [1.67, 5.21, 14.324], [4.765, 5.107, 16.082], [3.449, 1.893, 18.997], [1.369, 8.117, 18.207], [0.764, 9.589, 17.197], [6.739, 4.431, 19.194], [1.366, 6.615, 21.071], [9.072, 0.504, 17.724]]}, "structure_after_r2SCAN": {"cell_angstrom": [10.5, 10.5, 30.0], "elements": "O O O O O O O O O O Si O O Si O Si O Si Si Si O O Si O Si Si O O O O O O O O O Si Si Si Si O O O O Si Si Si Si O O O O O O Si O Si Si Si O Si Si O O O Si O O O O O O O Hf O O Hf O O O Hf Hf O Hf O Hf Hf Hf Hf O Hf O O Hf O O O Hf Hf Hf O O O O O O O O O O O O Hf Hf O Hf Hf O O O Hf O O Hf O O O O O Hf O O O O O O Hf O O Hf O O O O Hf O O O O O U U U O O B O O O O O O O O O O U U O U O O O B", "tags": "00000010100110011001011100111000000101111111001101010010101110101011111111121122221111221121212211222221111222121122121111112121212212212211222211111111111111111111111111111", "positions_angstrom": [[5.554, 1.892, 6.189], [6.562, 4.452, 5.681], [10.26, 9.547, 7.627], [0.335, 1.472, 8.745], [4.855, 10.169, 7.554], [3.696, 0.195, 5.213], [10.179, 5.03, 10.276], [0.95, 10.071, 5.3], [1.817, 9.741, 12.477], [6.982, 8.707, 7.655], [5.445, 3.518, 6.484], [0.547, 7.714, 11.687], [4.612, 0.849, 11.46], [2.313, 3.588, 6.117], [0.058, 5.784, 7.892], [3.449, 7.198, 9.568], [8.676, 8.513, 13.088], [0.138, 5.9, 6.278], [1.889, 1.726, 8.349], [7.055, 8.332, 13.219], [4.656, 7.613, 8.459], [1.922, 6.798, 9.085], [1.575, 8.863, 11.141], [8.023, 3.691, 9.414], [2.177, 0.62, 5.673], [10.296, 10.442, 8.955], [8.07, 4.639, 11.854], [2.019, 1.697, 12.018], [10.004, 0.395, 12.165], [8.821, 9.131, 5.596], [3.919, 3.954, 6.026], [5.776, 3.847, 8.073], [0.394, 7.495, 5.928], [2.238, 0.575, 7.282], [6.264, 9.827, 5.413], [5.962, 10.468, 11.269], [7.304, 8.705, 6.041], [3.359, 1.819, 11.102], [0.887, 5.501, 9.252], [5.326, 7.982, 16.638], [8.922, 0.166, 9.753], [6.527, 5.731, 10.095], [3.056, 8.38, 10.63], [3.061, 4.71, 10.894], [7.601, 5.665, 6.124], [6.919, 4.729, 8.877], [8.879, 1.003, 11.161], [6.124, 9.364, 12.431], [7.612, 5.646, 7.746], [4.019, 5.881, 10.31], [9.173, 5.46, 5.677], [7.288, 0.921, 11.477], [2.057, 3.175, 7.665], [10.387, 9.056, 6.084], [0.868, 9.683, 9.938], [5.102, 0.3, 6.07], [7.388, 6.059, 11.421], [5.566, 8.991, 8.419], [1.961, 4.378, 9.748], [1.026, 0.626, 12.758], [9.008, 3.98, 10.672], [7.103, 7.134, 5.586], [6.66, 6.808, 12.667], [1.957, 2.213, 5.251], [9.624, 7.372, 12.37], [1.336, 4.87, 5.767], [5.882, 9.619, 9.881], [2.943, 9.321, 16.945], [3.874, 3.361, 11.234], [8.658, 7.011, 11.092], [2.916, 1.542, 9.571], [9.447, 2.524, 11.144], [6.543, 6.335, 20.477], [6.432, 3.816, 15.146], [2.32, 10.61, 18.893], [1.306, 7.71, 23.118], [6.389, 6.274, 15.42], [10.204, 4.588, 19.136], [8.306, 6.344, 24.594], [10.056, 5.045, 24.223], [4.809, 2.461, 23.121], [4.809, 6.342, 24.59], [8.478, 8.863, 19.259], [8.342, 7.56, 20.977], [8.292, 3.661, 19.33], [4.837, 8.916, 18.29], [6.554, 10.294, 24.22], [6.559, 5.048, 24.221], [1.279, 1.866, 20.946], [6.454, 1.001, 20.527], [6.555, 8.821, 22.828], [4.85, 7.497, 21.046], [1.305, 2.459, 23.122], [8.752, 6.608, 16.174], [1.305, 9.15, 24.643], [8.304, 1.092, 24.598], [3.162, 1.111, 20.449], [9.98, 0.934, 20.535], [10.054, 10.296, 24.221], [3.057, 3.571, 22.837], [10.056, 3.571, 22.835], [8.303, 9.151, 24.64], [4.81, 3.901, 24.648], [9.149, 1.374, 16.367], [8.07, 10.309, 20.626], [5.048, 10.783, 17.482], [1.094, 3.654, 13.898], [4.803, 1.092, 24.593], [10.056, 8.821, 22.831], [3.056, 8.822, 22.831], [7.965, 3.625, 17.157], [8.306, 7.709, 23.116], [9.944, 6.22, 20.463], [8.299, 5.059, 20.813], [4.805, 7.71, 23.116], [3.057, 5.045, 24.223], [3.425, 1.432, 15.33], [1.307, 6.34, 24.591], [4.69, 5.408, 17.658], [3.214, 6.356, 20.502], [8.822, 3.362, 14.517], [4.906, 2.996, 16.965], [0.093, 2.475, 15.38], [1.335, 2.502, 16.982], [8.307, 3.902, 24.648], [8.343, 2.339, 20.97], [10.054, 6.292, 22.636], [4.817, 2.332, 20.999], [8.306, 2.459, 23.123], [1.332, 6.583, 17.548], [1.306, 3.899, 24.651], [3.049, 1.043, 22.636], [9.487, 1.735, 18.695], [3.056, 6.294, 22.637], [10.052, 1.043, 22.638], [1.294, 4.568, 17.768], [4.806, 9.15, 24.644], [6.553, 1.044, 22.637], [4.862, 3.802, 19.084], [6.58, 8.021, 19.065], [1.303, 1.091, 24.595], [6.558, 6.293, 22.633], [6.559, 3.572, 22.834], [3.055, 10.297, 24.221], [6.561, 2.326, 18.982], [6.686, 8.512, 14.778], [2.105, 7.102, 14.481], [4.03, 4.926, 14.069], [2.546, 4.761, 16.103], [8.479, 5.108, 15.262], [6.82, 2.138, 16.363], [3.125, 1.029, 17.064], [-0.082, 4.551, 16.09], [6.434, 1.018, 15.044], [6.155, 7.621, 15.644], [4.846, 5.071, 20.647], [4.876, 10.335, 20.106], [10.425, 9.712, 19.756], [0.801, 1.003, 14.306], [9.782, 7.39, 18.872], [8.19, 10.378, 17.884], [9.868, 6.187, 13.494], [2.258, 5.358, 12.129], [3.228, 7.837, 19.051], [2.691, 4.798, 19.254], [1.583, 5.444, 14.096], [4.619, 4.942, 15.816], [3.446, 2.289, 18.875], [1.359, 8.513, 18.134], [0.213, 9.4, 17.032], [6.701, 4.892, 19.018], [1.3, 7.056, 20.9], [9.03, 0.915, 17.659]]}, "run_times": ["melt and quench of 2 cells with the learned potential PET-MAD, 64 runs (173 atoms): 2,401 to 6,276 s each on 4 vCPUs (AMD EPYC, Intel Xeon).", "r²SCAN relaxation, 126 runs (173 atoms): 574 to 7,458 s each on 16 vCPUs (AMD EPYC, Intel Xeon).", "HSE06 single point, 4 runs (173 atoms): 693 to 2,666 s each on 16 vCPUs (AMD EPYC, Intel Xeon)."]}